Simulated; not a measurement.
{"formula": "CoPt2Sn4", "space_group": "R-3m", "property": "magnetic moments under pressure", "method": {"name": "r²SCAN, from cells of slightly less and more volume with the shape and atoms relaxed, at 0 K", "program": "dft", "known_error": "In our tests of r²SCAN on three strongly magnetic metals, the net moment's fall with pressure was within 12% of the measured one in two of them, but three times too small in YFe₂, and in 29 crystals whose d ln m/d ln V was 1 or more, another meta-GGA found no magnetic order in half, and typically differed by a factor of two in the rest."}, "notes": ["The values leave out spin–orbit coupling.", "The remaining notes are on the crystal's structure and ground state.", "r²SCAN puts the magnetic metals Cr, Fe and Co too low in energy beside many of their compounds, so one that has been made can seem unstable, most of all where that element is among its competing phases.", "r²SCAN can give a metal moments that are too large, or that the real one lacks, and can choose the wrong order."], "caution": "The crystal's structure or ground state is in some doubt; see the notes after the results.", "structure": {"cell": {"a": 4.29, "c": 27.047}, "sites": [["Co", "3a", 0, 0, 0], ["Pt", "6c", 0, 0, 0.094], ["Sn", "6c", 0, 0, 0.2012], ["Sn", "6c", 0, 0, 0.3761]], "relaxed_in": "r²SCAN", "starting_structure": "a calculated one from the Alexandria database"}, "values": {"log_moment_slope_with_log_volume": 1.78, "hydrostatic_bulk_modulus_GPa": 106}, "ground_state": {"method": "r²SCAN", "program": "dft", "energy_above_hull_meV_per_atom": 57, "magnetic_order": "antiferromagnetic"}, "notes_on_the_results": {"notes": ["With 2% less and more volume (steps of 0.02 in ln V), and the shape and atoms relaxed, in the same magnetic order, the pressure changes by +2.25 and −2.00 GPa, which is a bulk modulus of 106 GPa. Each 1% of volume changes a by 0.39% and c by 0.22%.", "The integral of the spin density's size, which is 0.29 μB per atom, changes by −3.75% when squeezed and by +3.36% when stretched, so d ln m/d ln V is 1.78.", "The remaining notes are on the crystal's structure and ground state.", "In its magnetic order, a distortion shifts atoms by up to 0.01 Å, which is averaged out in the structure that is given."]}, "run_times": {"this_property": ["r²SCAN relaxation in a fixed cell, 7 runs (14 atoms, 360 k-points, spin-polarised): from 41 s (2 steps) to 80 s (4 steps) on 16 vCPUs, summing to 6.3 min."]}}